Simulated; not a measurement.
{"formula": "Al2Se2S", "space_group": "Imm2", "property": "piezoelectric response", "method": {"name": "r²SCAN+rVV10, from the Berry phases and stresses of strained cells, the Born charges and the vibrations at Γ, at 0 K, with the response to a field in r²SCAN", "program": "dft", "known_error": "In our tests of r²SCAN on three crystals like wurtzite, d₃₃ was 2 to 20% from the measured one, and a soft crystal's coefficients, or those whose electrons' and atoms' parts largely cancel, can be much further off."}, "notes": ["The coefficients are the independent ones of one domain, in Voigt's notation, with x along a and y in the plane of a and b. e is for a held strain, and d for a free crystal. Both change sign in the inverted crystal.", "The remaining notes are on the crystal's structure and ground state.", "The gap in r²SCAN+rVV10 is typically 20 to 30% too narrow, by our tests."], "caution": "Some of these results are doubtful; see the notes after them.", "structure": {"cell": {"a": 3.814, "b": 11.353, "c": 5.498}, "sites": [["Al", "4d", 0, 0.1558, 0], ["Se", "4d", 0, 0.3386, 0.2267], ["S", "2a", 0, 0, 0.2333]], "relaxed_in": "r²SCAN+rVV10", "starting_structure": "a calculated one, made by putting other elements into a structure from the Materials Project or the Crystallography Open Database and relaxing it with the learned potential PET-OMat"}, "values": {"largest_longitudinal_e_C_per_m2": 0.26, "largest_longitudinal_d_pC_per_N": 4.3, "largest_shear_d_pC_per_N": 10.4, "size_of_hydrostatic_d_pC_per_N": 1.0, "largest_longitudinal_g_mV_m_per_N": 68.0, "largest_thickness_coupling_k2_percent": 1.3, "largest_shear_thickness_coupling_k2_percent": 4.7, "largest_clamped_film_e31f_C_per_m2": 0.24, "largest_harvesting_figure_GPa": 0.9, "e_C_per_m2": {"e15": 0.14, "e24": 0.29, "e31": 0.05, "e32": 0.09, "e33": 0.0}, "d_pC_per_N": {"d15": 4.9, "d24": 10.4, "d31": 0.6, "d32": 1.2, "d33": -0.8}, "elastic_constants_GPa": {"C11": 101, "C12": 4.9, "C13": 21.6, "C22": 89.9, "C23": 23.2, "C33": 47.3, "C44": 28.3, "C55": 29.6, "C66": 10.8}}, "ground_state": {"method": "r²SCAN+rVV10", "program": "dft", "energy_above_hull_meV_per_atom": 19, "magnetic_order": "none"}, "notes_on_the_results": {"notes": ["The longitudinal e is largest in size along (x, y, z) = (0.00, 0.82, 0.58), at +0.26 C/m². Of that, −0.47 comes from the electrons with the atoms held, and +0.73 from the atoms' shifts, to which the vibration at 492 cm⁻¹ (53% Al and 46% S, by kinetic energy) gives +0.37.", "A plate's most nearly longitudinal thickness vibration has a coupling k² of up to 1.3%, with the plate's normal along (x, y, z) = (0.00, 0.77, 0.64). Along it, the static permittivity with the cell held is 6.9, and the stiffness against stretching is 78 GPa. A shear thickness vibration's k² is up to 4.7%, with the normal along b. Its motion is along (x, y, z) = (0.00, 0.00, 1.00), with an e of 0.29 C/m² in size and a stiffness at zero field of 28.3 GPa. The static permittivity along that normal is 6.9.", "In a film that its substrate holds in the plane, the transverse coefficient e₃₁,f, which is the charge on its faces for a stretch in the plane, is up to 0.24 C/m² in size, with the film's normal along (x, y, z) = (0.00, 0.76, 0.65). With that normal, e₃₁,f is −0.24 C/m² for a stretch along (x, y, z) = (0.00, −0.65, 0.76), against −0.02 for one across that. Of the −0.24, +0.34 comes from the electrons with the atoms held, and −0.58 from the atoms' shifts, to which the vibration at 492 cm⁻¹ (53% Al and 46% S, by kinetic energy) gives −0.40. The harvesting figure e₃₁,f²/ε is up to 0.90 GPa, with the normal along (x, y, z) = (0.00, 0.76, 0.65), where the film's relative permittivity is 7.0.", "In size, the largest longitudinal d is 4.3 pC/N, along (x, y, z) = (0.00, 0.83, 0.56). The largest voltage coefficient g of a plate with electrodes on its faces, which is d over the free crystal's permittivity, both along its normal, is 68.0 mV m/N, along (x, y, z) = (0.00, 0.83, 0.56). The largest shear coefficient of any cut is 10.4 pC/N in size, with the field along b, and the shear in a plane that contains the field. The hydrostatic coefficient, which is the polarisation that an equal pressure on all sides gives, is 1.0 pC/N in size. For a field along the polar axis, in whichever sense gives the larger result, the least of the three principal strain coefficients is −0.8 pC/N. That is no further from zero than its error of 0.8 pC/N, so its sign isn't settled."]}, "run_times": {"this_property": ["r²SCAN+rVV10 finite-difference Γ-point phonons with their ground state (5 atoms, 128 k-points): 43 s on 16 vCPUs (Intel Xeon).", "r²SCAN DFPT permittivity and Born charges with their ground state (5 atoms, 128 k-points, further k-points of its own for the field's response): 52 s on 4 vCPUs (Intel Xeon).", "r²SCAN+rVV10 single point with Berry-phase polarisation, 7 runs (5 atoms, 7×7×7 k-mesh): 12 to 32 s each on 4 vCPUs (Intel Xeon), summing to 2.0 min.", "Together these used 23 vCPU-minutes."]}}